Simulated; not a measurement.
{"formula": "HgS", "space_group": "P3_221", "property": "a calculation that gave no result", "of": {"calculation": "a search for hops corrected by DFT", "settings": {"ion": "Hg", "by": "interstitial", "directions": 3}}, "method": {"name": "a search for hops corrected by DFT, for the crystal as relaxed in r²SCAN+rVV10", "program": "UPET 0.3.1, and the DFT code"}, "notes": ["The remaining notes are on the crystal's structure and ground state.", "The gap in r²SCAN+rVV10 is typically 20 to 30% too narrow, by our tests."], "structure": {"cell": {"a": 4.161, "c": 9.534}, "sites": [["Hg", "3a", 0.2768, 0, "2/3"], ["S", "3b", 0.5076, 0, "1/6"]], "relaxed_in": "r²SCAN+rVV10", "starting_structure": "a measured one from the Crystallography Open Database"}, "ground_state": {"method": "r²SCAN+rVV10", "program": "dft", "energy_above_hull_meV_per_atom": 0, "magnetic_order": "none"}, "notes_on_the_results": {"notes": ["No barrier is given for interstitial Hg in all three directions, since one candidate hop's saddle wasn't reached or wasn't sought, and the learned potential's rough energy halfway along it leaves open that this hop gives a lower path. The search ran in the learned potential PET-MAD, in a supercell of 54 atoms that repeats every 12.0 Å, with the crystal's lattice held. The interstitial is made by adding Hg²⁺, against a uniform background charge. As the potential relaxes it in this supercell, without DFT, the interstitial can rest in several forms. Form A is a pair of Hg atoms 2.90 Å apart that share one Hg site. Form B, which is 0.01 eV higher, is at (0.21, 0.21, 0.00), with 2 S at 2.52 Å and 2 Hg at 2.83 to 2.88 Å. Form C, which is 0.16 eV higher, is a pair of Hg atoms 2.88 Å apart that share one Hg site. Form D, which is 0.20 eV higher, is a pair of Hg atoms 2.89 Å apart that share one Hg site. In r²SCAN+rVV10, form B is the lowest, and form A is 0.08 eV higher, form C is 0.13 eV higher and form D is 0.24 eV higher. Energies are counted from the interstitial's lowest form, and the potential's values, in the same supercell, are in brackets. Those, and the lengths of the hops, come from structures that the potential relaxed and DFT didn't. The interstitial's hops calculated in r²SCAN+rVV10 are one from form A to form A, in which 3 atoms move together, by 1.72, 1.26 and 1.18 Å, with its saddle at 0.06 eV (0.03); one from form B to form A, in which 2 atoms move together, by 1.72 and 0.94 Å, at 0.07 eV (0.03); one from form B to form C, in which 2 atoms move together, by 1.95 and 1.50 Å, at 0.19 eV (0.18); one from form B to form C, in which 2 atoms move together, by 2.44 and 1.44 Å, at 0.23 eV (0.21). The potential's own energies, on structures that it relaxed and DFT didn't, give 0.21 eV in this supercell. Taken as they stand, DFT's give a path in all three directions at 0.23 eV. That figure fails a check, so it may be far off, and doesn't count as a value. In the supercell the potential has 0.03 eV for the saddle that limits its own easiest path, and on the same structures, with no atom moved, a second potential, PET-OMat, has 0.02 eV."]}, "run_times": {"this_calculation": ["The learned potential PET-MAD, relaxations and nudged elastic bands for an interstitial's hops (55 atoms, at least 17 paths, minima and saddles relaxed again with 325 atoms): 7.2 min on 16 vCPUs (Intel Xeon).", "The learned potential PET-MAD, finite-difference Hessian to precondition DFT's steps, 8 runs (55 atoms): 30 to 52 s each on 4 vCPUs (AMD EPYC), summing to 5.8 min.", "r²SCAN+rVV10 single point, 16 runs (55 atoms, 1 k-point, charged cell): 27 to 65 s each on 4 vCPUs (Intel Xeon), summing to 14 min.", "Together these used 3.2 vCPU-hours."]}}